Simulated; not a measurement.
{"formula": "BaCuCo2Cl8", "space_group": "P-1", "property": "electric field gradients and quadrupole couplings", "method": {"name": "r²SCAN+U+rVV10 (U = 2.3 eV on Co)", "program": "dft", "known_error": "In our tests on 74 crystals, none a known magnet or with a U, 83 quadrupole couplings lay typically 10% from the measured ones, but small ones can be far off, and in four salts with nearly degenerate d orbitals Fe's Mössbauer splittings were mostly 1.6 to 3 times too large."}, "notes": ["The gradients are for atoms at rest. Vzz is the tensor's principal value of largest size. A coupling is the size of eQVzz/h, for the isotope's tabulated quadrupole moment Q (Stone, IAEA, INDC(NDS)-0833, 2021). A site's number counts its element's sites in the structure's order.", "The gradients are those of the magnetic state, whose order, uneven filling of the orbitals or slight distortion can give a site a gradient or an asymmetry that the structure's symmetry forbids. Where it makes a site's atoms differ, the largest is given. An NQR line leaves out the hyperfine field of that order, which would split it.", "The remaining notes are on the crystal's structure and ground state.", "r²SCAN binds monovalent Cu in halides too weakly against divalent Cu and the metal, by 0.3 to 0.5 eV for each Cu atom in our tests against measurement. So it makes the real CuCl, CuBr and CuI unstable, and halides with less Cu too stable.", "r²SCAN+U+rVV10 can choose the wrong magnetic order, or give one to a crystal that really has none."], "caution": "Some of these results are doubtful; see the notes after them.", "structure": {"cell": {"a": 6.028, "b": 6.101, "c": 8.591, "alpha": 92.84, "beta": 92.54, "gamma": 116.69}, "sites": [["Ba", "1a", 0, 0, 0], ["Cu", "1b", 0, 0, 0.5], ["Co", "2i", 0.3437, 0.679, 0.2702], ["Cl", "2i", 0.0179, 0.308, 0.6746], ["Cl", "2i", 0.3, 0.9699, 0.6589], ["Cl", "2i", 0.3242, 0.3131, 0.3168], ["Cl", "2i", 0.3292, 0.6823, 0.0067]], "relaxed_in": "r²SCAN+U+rVV10 (U = 2.3 eV on Co)", "starting_structure": "a calculated one from the Alexandria database"}, "values": {"sites": {"Ba": {"Vzz_1e21_V_per_m2": 5.12, "asymmetry": 0.83, "isotope": "137Ba", "quadrupole_coupling_size_MHz": 29.2, "highest_NQR_line_MHz": 16.2}, "Cu": {"Vzz_1e21_V_per_m2": -16.1, "asymmetry": 0.05, "Vzz_axis": "at 88° to its shortest bond (to Cl)", "isotope": "63Cu", "quadrupole_coupling_size_MHz": 85.7, "highest_NQR_line_MHz": 42.8}, "Co": {"Vzz_1e21_V_per_m2": -1.6, "asymmetry": 0.4, "isotope": "59Co", "quadrupole_coupling_size_MHz": 16.2, "highest_NQR_line_MHz": 3.41}, "Cl1": {"Vzz_1e21_V_per_m2": 11.2, "asymmetry": 0.53, "isotope": "35Cl", "quadrupole_coupling_size_MHz": 22.1, "highest_NQR_line_MHz": 11.6}, "Cl2": {"Vzz_1e21_V_per_m2": 11.3, "asymmetry": 0.71, "isotope": "35Cl", "quadrupole_coupling_size_MHz": 22.3, "highest_NQR_line_MHz": 12.0}, "Cl3": {"Vzz_1e21_V_per_m2": 8.97, "asymmetry": 0.3, "isotope": "35Cl", "quadrupole_coupling_size_MHz": 17.7, "highest_NQR_line_MHz": 8.99}, "Cl4": {"Vzz_1e21_V_per_m2": 6.61, "asymmetry": 0.29, "isotope": "35Cl", "quadrupole_coupling_size_MHz": 13.1, "highest_NQR_line_MHz": 6.61}}}, "ground_state": {"method": "r²SCAN+U+rVV10", "program": "dft", "energy_above_hull_meV_per_atom": 71, "magnetic_order": "ferrimagnetic", "kind_of_order_is_decided_in_this_method": false}, "notes_on_the_results": {"notes": ["By Löwdin's projections, Cu's d orbitals hold 9.43 electrons, and dxy + dx²−y² − (dxz + dyz)/2 − dz² is −0.52, with z along the axis of Vzz. These counts move charge from anions to cations, so they compare only between sites with like neighbours, and to about 0.03 electron. A positive imbalance makes Vzz more positive, but uneven p orbitals, which aren't counted, often outweigh it.", "Where the asymmetry is near 1, Vzz's sign and axis say little.", "The remaining notes are on the crystal's structure and ground state.", "The crystal's relaxation began in space group P-3 with 12 atoms in the primitive cell, and didn't keep that symmetry.", "The magnetic order is undecided, since the lowest states are too close to rank with confidence.", "The gap depends on the order: in r²SCAN+U+rVV10 and on the same k-points, another state, with opposed spins and no net moment, has a gap that is 0.12 eV wider.", "The electrons with a U may settle in several states, and this is the lowest that a search found in this cell.", "The crystal has moments on Cu, which has no U, and in our tests on such compounds the gap in r²SCAN+U+rVV10 was typically a third of HSE06's."]}, "run_times": {"this_property": ["r²SCAN+U+rVV10 single point with electric field gradients (24 atoms, 72 k-points, spin-polarised): 1.9 min on 16 vCPUs (Intel Xeon).", "r²SCAN+U+rVV10 single point (24 atoms, 72 k-points, spin-polarised): 2.6 min on 16 vCPUs (Intel Xeon).", "Together these used 73 vCPU-minutes."]}}